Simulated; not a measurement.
{"formula": "RhPS", "space_group": "P2_13", "property": "band gap under pressure", "method": {"name": "r²SCAN, from cells of slightly less and more volume with the shape and atoms relaxed, at 0 K", "program": "dft", "known_error": "In our tests of r²SCAN on nine mostly stiff crystals without moments, the gap's dE/d ln V was on average 1.0 eV from the measured one and its dE/dP 7 meV per GPa, though a soft crystal's error per GPa can be many times that."}, "notes": ["The remaining notes are on the crystal's structure and ground state.", "The gap in r²SCAN is typically 20 to 30% too narrow, by our tests."], "structure": {"cell": {"a": 5.664}, "sites": [["Rh", "4a", 0.0065, 0.0065, 0.0065], ["P", "4a", 0.6097, 0.6097, 0.6097], ["S", "4a", 0.39, 0.39, 0.39]], "relaxed_in": "r²SCAN", "starting_structure": "a calculated one from the Materials Project"}, "values": {"gap_slope_with_pressure_meV_per_GPa": 12.3, "gap_slope_with_log_volume_eV": -2.13, "least_direct_gap_slope_with_log_volume_eV": -2.15, "hydrostatic_bulk_modulus_GPa": 174}, "ground_state": {"method": "r²SCAN", "program": "dft", "energy_above_hull_meV_per_atom": 17, "band_gap_eV": 1.68, "magnetic_order": "none"}, "notes_on_the_results": {"notes": ["With 2% less and more volume (steps of 0.02 in ln V), and the shape and atoms relaxed, the pressure changes by +3.64 and −3.30 GPa, which is a bulk modulus of 174 GPa.", "The r²SCAN gap changes by +42 meV when squeezed and by −43 meV when stretched, so dE/d ln V is −2.13 eV and dE/dP is 12.3 meV per GPa.", "The least direct gap changes by +42 meV when squeezed and by −44 meV when stretched, so its dE/d ln V is −2.15 eV and its dE/dP is 12.4 meV per GPa.", "The remaining notes are on the crystal's structure and ground state.", "The crystal lies 17 meV per atom above another structure of this formula, one from Alexandria in space group Pca2_1."]}, "run_times": {"this_property": ["r²SCAN relaxation in a fixed cell, 3 runs (12 atoms, 250 k-points): from 7 s (2 steps) to 10 s (4 steps) on 16 vCPUs (AMD EPYC), summing to 26 s.", "r²SCAN single point with band energies, 3 runs (12 atoms, 54 k-points, bands at 35 k-points): 17 to 19 s each on 4 vCPUs (AMD EPYC), summing to 55 s.", "Together these used 11 vCPU-minutes."]}}